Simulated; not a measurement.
{"formula": "FeCo5Ni12", "space_group": "Cmmm", "property": "relaxed structure and formation energy", "method": {"name": "r²SCAN", "program": "dft", "known_error": "On magnetic metals in our tests, it missed measured formation enthalpies by 0.08 eV per atom and volumes by 2% on average. Its competing phases and elements may have used any of our builds. Put on one zero, their energies agreed within 0.13 meV per atom in nine of ten, but about one magnetic run in fifty ended in another state."}, "notes": ["A learned potential took the relaxation's first steps, and DFT finished it. No distortion of lower symmetry was looked for, except any that an order of spins or orbitals brings, so the crystal may be unstable against one.", "The hull is built from a list of measured and predicted phases of these elements, in the same method. Most of those were relaxed by a learned potential and then loosely by DFT, which in a few left the potential's cell as it was.", "In our tests the cohesive energies of 22 transition metals missed by 0.4 eV per atom on average, and a compound carries its elements' errors in proportion.", "The states at the Fermi level are averaged over about 0.1 eV.", "A label such as Co1 counts that element's sites, in the structure's order.", "The formation energy is relative to ferromagnetic bcc Fe, ferromagnetic fcc Co (lower in r²SCAN than its usual form) and ferromagnetic fcc Ni.", "Our list of phases has no other structure of this formula, so none was compared.", "r²SCAN puts the magnetic metals Cr, Fe and Co too low in energy beside many of their compounds, so one that has been made can seem unstable, most of all where that element is among its competing phases. In our tests, the formation energies of CoSb, Co₂P, Zr₂Co, HfCo₂, FeGe, FeSi and Cr₃Si lay about 0.1 to 0.2 eV per atom above measured ones, but those of Pt's alloys with Cr or Fe (CrPt₃, FePt, FePt₃ and Fe₃Pt) lay about as far below.", "r²SCAN can give a metal moments that are too large, or that the real one lacks, and can choose the wrong order."], "values": {"formation_energy_eV_per_atom": -0.027, "energy_above_hull_meV_per_atom": 16, "cohesive_energy_eV_per_atom": 4.7, "band_gap_eV": 0.0, "states_at_fermi_level_per_eV_per_atom": 0.79, "unenhanced_sommerfeld_coefficient_mJ_per_K2_per_mol_of_atoms": 1.85, "density_g_per_cm3": 9.16, "volume_Å3_per_atom": 10.62, "magnetic_order": "ferromagnetic", "kind_of_order_is_decided_in_this_method": true, "net_moment_μB_per_formula_unit": 20.43, "dimensions_of_bonding": 3, "is_polar": false, "nearest_neighbours_Å": {"Co–Co": 2.43, "Ni–Ni": 2.45, "Fe–Ni": 2.47}, "neighbours": {"Fe": "8 Ni (4 at 2.47 and 4 at 2.48 Å) and 4 Co at 2.49 Å [cuboctahedron]", "Co1 and Co2": "4 Co at 2.43 to 2.45 Å and 8 Ni at 2.47 Å [cuboctahedron]", "Co3": "2 Co at 2.43 Å, 8 Ni (2 at 2.45, 4 at 2.47 and 2 at 2.50 Å) and 2 Fe at 2.49 Å [cuboctahedron]", "Ni1 and Ni4": "8 Ni at 2.45 to 2.49 Å and 4 Co at 2.45 to 2.47 Å [cuboctahedron]", "Ni2": "8 Ni (4 at 2.46 and 4 at 2.48 Å), 2 Fe at 2.47 Å and 2 Co at 2.50 Å [cuboctahedron]", "Ni3": "8 Ni (4 at 2.46, 3 at 2.47 and 1 at 2.49 Å), 3 Co at 2.47 Å and 1 Fe at 2.48 Å [cuboctahedron]"}, "shortest_distances_of_other_pairs_Å": {"Fe–Fe": 3.46}, "lowest_mixture_of_other_formulas": [{"formula": "CoNi", "space_group": "Pmma", "share_of_atoms": 0.556, "formation_energy_eV_per_atom": -0.024, "structure_is_from": "our own calculations"}, {"formula": "FeNi8", "space_group": "I4/mmm", "share_of_atoms": 0.4, "formation_energy_eV_per_atom": -0.06, "structure_is_from": "Alexandria"}, {"formula": "FeNi3", "space_group": "Pm-3m", "share_of_atoms": 0.044, "formation_energy_eV_per_atom": -0.13, "structure_is_from": "the Materials Project"}], "energy_above_that_mixture_meV_per_atom": 16}, "structure": {"cell": {"a": 10.448, "b": 10.566, "c": 3.464}, "sites": [["Fe", "2a", 0, 0, 0], ["Co", "2c", 0.5, 0, 0.5], ["Co", "4g", 0.3338, 0, 0], ["Co", "4h", 0.1706, 0, 0.5], ["Ni", "4i", 0, 0.3337, 0], ["Ni", "4j", 0, 0.1661, 0.5], ["Ni", "8p", 0.1672, 0.1663, 0], ["Ni", "8q", 0.1661, 0.3334, 0.5]], "relaxed_in": "r²SCAN", "before_relaxation": {"source": "a calculated one from the Alexandria database", "space_group": "Cmmm", "cell": {"a": 10.558, "b": 10.629, "c": 3.507}, "sites": [["Fe", "2a", 0, 0, 0], ["Co", "2c", 0.5, 0, 0.5], ["Co", "4g", 0.3332, 0, 0], ["Co", "4h", 0.1691, 0, 0.5], ["Ni", "4i", 0, 0.3352, 0], ["Ni", "4j", 0, 0.1655, 0.5], ["Ni", "8p", 0.1669, 0.1654, 0], ["Ni", "8q", 0.1664, 0.3346, 0.5]]}}, "notes_on_the_results": {"notes": ["The relaxed crystal is itself among the listed phases, one from Alexandria."]}, "run_times": {"relaxation_and_ground_state": ["The learned potential PET-OMat, first guess at the structure, which DFT may not use (18 atoms): 8 s on 4 vCPUs (AMD EPYC).", "r²SCAN single point, 2 runs (18 atoms): 34 s (160 k-points, light settings) and 39 s (63 k-points, spin-polarised) on 4 vCPUs (Intel Xeon).", "r²SCAN single point, 35 runs (spin-polarised): from 8 s (18 atoms, 160 k-points, light settings) to 3.1 min (36 atoms, 90 k-points, light settings) on 16 vCPUs, summing to 40 min.", "r²SCAN relaxation, 4 runs (spin-polarised): from 26 s (18 atoms, 192 k-points, 2 steps) to 2.1 min (36 atoms, 108 k-points, 5 steps) on 16 vCPUs (Intel Xeon), summing to 4.4 min.", "r²SCAN single point with band energies (18 atoms, 1,200 k-points, bands at 202 k-points, spin-polarised): 3.8 min on 16 vCPUs (Intel Xeon).", "Together these used 13 vCPU-hours."]}}